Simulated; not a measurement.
{"formula": "La4Co3Al16", "space_group": "P4/mmm", "property": "optical response and colour of a metal", "method": {"name": "r²SCAN", "program": "dft", "known_error": "In our tests on 21 metals, its reflectance near 633 nm missed the measured one by 4 percentage points in the median, but by 19 to 28 in copper, TiN and AuAl₂, and in an earlier test by 38 in VN."}, "notes": ["The spectrum is that of independent particles, without local fields or spin–orbit coupling. The free electrons' damping isn't calculated, but taken as 0.1 eV. The transitions between bands are smeared by 0.1 eV, and their lifetimes, which would smooth peaks and dips, are left out.", "A reflectance is a flat surface's at normal incidence, and the colour is that of its mirror reflection in daylight. They and ε are means over polarisations. The film is free-standing and has that mean ε, and the sunlight is AM1.5G. The sphere is far smaller than the wavelength, and a value for a range is a mean over photon energy. The dip is the lowest clear local minimum from 390 to 750 nm, and its place is only rough.", "r²SCAN misplaces the f levels of La, so the transitions from or to them are unreliable.", "The lowest plasmon is taken as the first energy at which ε₁ rises through zero with an ε₂ under 2, or under 5 if that zero is sharp. The strongest peak of energy loss can lie far higher. Over 8 eV ε₁ often grazes zero, so the plasmon can be many eV wide, and another zero could have counted. Its energy hasn't been tested against measurement.", "The remaining notes are on the crystal's structure and ground state.", "r²SCAN puts the magnetic metals Cr, Fe and Co too low in energy beside many of their compounds, so one that has been made can seem unstable, most of all where that element is among its competing phases."], "structure": {"cell": {"a": 6.158, "c": 11.478}, "sites": [["La", "4i", 0, 0.5, 0.1952], ["Co", "1a", 0, 0, 0], ["Co", "2e", 0, 0.5, 0.5], ["Al", "2g", 0, 0, 0.2162], ["Al", "2h", 0.5, 0.5, 0.1904], ["Al", "4j", 0.2763, 0.2763, 0], ["Al", "8r", 0.2484, 0.2484, 0.3889]], "relaxed_in": "r²SCAN", "starting_structure": "a guess, made by putting other elements into a known structure and scaling its cell"}, "values": {"unscreened_plasma_energy_of_free_electrons_eV": 2.46, "least_unscreened_plasma_energy_over_polarisations_eV": 1.23, "polarisation_of_plasmon_and_onset": "across c", "lowest_plasmon_eV": 14.66, "interband_onset_eV": null, "reflectance_percent": {"450 nm": 56, "550 nm": 57, "633 nm": 54, "650 nm": 54}, "permittivity_at_633_nm": {"ε1": 7.5, "ε2": 26}, "dip_in_reflectance": {"wavelength_nm": 690, "reflectance_percent": 54}, "interband_ε2": {"0.5 eV": 34, "0.75 eV": 36, "1 eV": 39, "1.25 eV": 33, "1.5 eV": 27, "2 eV": 26, "3 eV": 21, "5 eV": 7.7}, "colour_CIELAB": {"L*": 80, "a*": -1, "b*": 0, "C*": 1}, "sunlight_absorbed_by_an_opaque_piece_percent": 43, "daylight_through_a_10_nm_film_percent": 17, "width_of_hyperbolic_range_eV": 0.0, "absorption_of_a_small_sphere_in_water_um2_per_um3": {"400 to 700 nm": 10, "700 to 1350 nm": 4.1}, "mean_interband_ε2_from_800_to_2500_nm": 34}, "ground_state": {"method": "r²SCAN", "program": "dft", "energy_above_hull_meV_per_atom": 98, "magnetic_order": "none"}, "notes_on_the_results": {"notes": ["The free electrons' plasma energy is 2.46 eV (2.9 across c and 1.2 along c). The plasmon is given for light polarised across c, where the crystal conducts best. That polarisation's ε₁ first rises through zero at 0.44 eV, but with an ε₂ of 40 that is too damped to count as a plasmon. The lowest zero that is sharp, or has little loss, is the plasmon at 14.66 eV.", "Up to 8 eV, the mean ε₂ of the transitions between bands has a local peak of 41 at 0.9 eV. For light polarised across c, the ε₂ of the transitions between bands is already over 1 at 0.3 eV, the lowest energy that is looked at, so no onset is given. A clear window, in which it stays under 1 just above the plasmon, is looked for only where the plasmon lies under 5 eV.", "The absorption of a small sphere of it in water has no strong, clear peak between 0.5 and 5 eV, but rises to 72 μm² per μm³ by 5 eV. The sphere's plasmon needs ε₁ near −3.5 and a small ε₂.", "From 2.51 eV to 2.84 eV, ε₁ is negative for one polarisation and positive for another, and that is the widest of several such stretches. But to count as hyperbolic it has to be larger in size than ε₂ in both, and no such range is 0.05 eV wide. Within that stretch it comes nearest at 2.64 eV, where ε is 2.2 + 21i across c and −2.9 + 27i along c."]}, "run_times": {"this_property": ["r²SCAN single point with independent-particle optics (23 atoms, 150 k-points, 75-point k-mesh for the optics, 262 bands, k·p interpolation between the k-points): 48 s on 16 vCPUs (AMD EPYC)."]}}